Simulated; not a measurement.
{"formula": "Ta6Nb3Mo", "space_group": "P2_1/m", "property": "plasma frequency and Fermi velocity", "method": {"name": "r²SCAN", "program": "The DFT code and BoltzTraP2 26.3.1", "known_error": "In our tests on 28 metals, its plasma frequencies missed the measured ones by 13% in the median and were mostly too high, most of all in the magnets Fe and FeSn, at 1.7 and 2.6 times the measured."}, "notes": ["BoltzTraP2 interpolated the bands from 9160 irreducible k-points. The sums over the Fermi surface are at 300 K, without spin–orbit coupling. The plasma frequency is Drude's, unscreened. All electrons are taken to have one mean free path λ, which isn't calculated. Correlations that make electrons heavier are left out."], "caution": "Some of these results are doubtful; see the notes after them.", "structure": {"cell": {"a": 8.069, "b": 4.649, "c": 9.84, "beta": 105.7}, "sites": [["Ta", "2e", 0.0502, 0.25, 0.3918], ["Ta", "2e", 0.1509, 0.25, 0.6973], ["Ta", "2e", 0.2411, 0.25, 0.0011], ["Ta", "2e", 0.4503, 0.25, 0.599], ["Ta", "2e", 0.655, 0.25, 0.1964], ["Ta", "2e", 0.8556, 0.25, 0.8078], ["Nb", "2e", 0.353, 0.25, 0.3009], ["Nb", "2e", 0.5441, 0.25, 0.8977], ["Nb", "2e", 0.7551, 0.25, 0.4999], ["Mo", "2e", 0.9488, 0.25, 0.1007]], "relaxed_in": "r²SCAN", "starting_structure": "a calculated one from the Alexandria database"}, "values": {"plasma_frequency_eV": 5.13, "rms_fermi_velocity_1e5_m_per_s": 3.96, "resistivity_times_mean_free_path_1e-16_ohm_m2": 8.17, "lowest_plasma_frequency_eV": 5.01, "highest_plasma_frequency_eV": 5.25, "resistivity_times_mean_free_path_along_best_axis_1e-16_ohm_m2": 7.64, "resistivity_times_mean_free_path_along_worst_axis_1e-16_ohm_m2": 8.81}, "ground_state": {"method": "r²SCAN", "program": "dft", "energy_above_hull_meV_per_atom": 18, "magnetic_order": "none"}, "notes_on_the_results": {"notes": ["The plasma frequency is 5.25 eV at 16° from a, 5.12 at 16° from the normal to the ab plane and 5.01 along b, with a root mean square of 5.13. On their own k-mesh, these sums have 1.14 states per eV and atom at the Fermi level.", "The resistivity times λ is 7.64 × 10⁻¹⁶ Ω m² at 12° from a, 8.16 along b and 8.81 at 12° from the normal to the ab plane, with a harmonic mean of 8.17.", "These figures aren't quite converged: between the two densest k-meshes that were used, the lowest, the middle and the highest plasma frequency differ by 0.21, 0.22 and 0.16 eV, and their root mean square by 4%."]}, "run_times": {"this_property": ["r²SCAN single point with band energies, 28 runs (20 atoms, 140 k-points): from 23 s (bands at 63 k-points) to 3.8 min (bands at 705 k-points) on 16 vCPUs, summing to 35 min.", "BoltzTraP2, band interpolation and Boltzmann transport, 4 runs (20 atoms): from 4 s (19 bands, 63 irreducible k-points) to 19 s (21 bands, 1,199 irreducible k-points) on 4 vCPUs (AMD EPYC), summing to 38 s.", "BoltzTraP2, band interpolation and Boltzmann transport, 2 runs (20 atoms, 21 bands): 30 s (3,219 irreducible k-points) and 4.5 min (9,160 irreducible k-points) on 32 vCPUs (AMD EPYC).", "Together these used 12 vCPU-hours."]}}